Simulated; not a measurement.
{"property": "binding of a point defect to a dislocation", "host": "GaAs", "host_structure": "zinc-blende", "dislocation": "perfect screw dislocation", "burgers_vector": "1/2⟨110⟩, 4.01 Å long", "line": "⟨110⟩", "form": "glide set, reconstructed with a double period, which in r²SCAN lies 0.04 eV/Å above the lowest form found", "defect": "interstitial H", "series": ["Interstitials at the perfect screw dislocation (glide set) in GaAs, by defect", "Interstitial H at the dislocations of GaAs, by dislocation"], "definition": "The defect's energy in the perfect crystal less that at its best place found at the core, each over the same cell without it, so that a positive value means attraction. The defect is defined by the atoms added and removed, and may take any shape. The main value has the Fermi level at the middle of each method's own gap, and on each side the charge that HSE06 makes stable there, among those found. The cores' own bands keep their filling.", "cell": "A periodic cell of 576 atoms, 16.0 Å long along the line, has two straight dislocations of opposite sign. Each lies 20 Å from the nearest other, and the cell was strained to cancel its mean stress, except along the line. They were begun undissociated, and the cell is too small for widely split partials. One dislocation takes the defect.", "method": "Plane-wave PAW DFT in our DFT code, at 0 K, with no vibrations or spin–orbit coupling. Every run has a cutoff of 330 eV (the middle of its fade, and below the program's default for many elements), with our DFT code's larger frozen core for As, and Gaussian smearing of 0.01 eV. r²SCAN relaxed the structures, at its own lattice. The values in HSE06 and a dielectric-dependent r²SCAN hybrid (8.6% exact exchange, which is 1/ε∞ in r²SCAN) are single points on those. Each supercell's energy follows our DFT code's search for lower electronic states, magnetic ones included. The reference is a perfect supercell of 576 atoms with the same length along the line. Forces are under 0.02 eV/Å, at the k-point (¼, ¼, ¼). Charged cells have Kumagai and Oba's correction, with r²SCAN's static permittivity (a mean of 13.7), and the two cells are aligned by the potential at the atoms farthest from the cores. A charge counts only where our own test finds its carriers bound to the defect, and not spread through the cell or along a core. A carrier that only a hybrid's own relaxation would trap is missed.", "search": "At the core the learned potential PET-MAD made 96 relaxations, from unlike hollows and other places and from random leaps. At each charge of the main search another learned potential relaxed 76 starts. DFT relaxed 20 structures: the lowest of those, and at other charges its own lowest and some with a bond opened. The perfect crystal was searched likewise, with 9 in DFT.", "known_errors": "This kind of calculation missed its small check against measurements. In Si, r²SCAN binds neutral O 44% and neutral B 90% more strongly than measured, and neutral Au 53% more weakly, though measurements average over sites. A weaker check of sites, mostly against images of nitride alloys, passed with 9 of 10: in eight cases in GaN, AlN and diamond (four from one experiment) r²SCAN puts the solute on the observed side of the core, as its size alone would, and in GaN it picks the dislocation that gathers more Al, but not the one that gathers more Mg. Binding energies in other hosts, and the charge levels, are unchecked. In 15 repeats, a cell with 1.8 times the atoms changed r²SCAN's binding by 0.025 eV (3%) on average, and by up to 0.08 eV (20%) for a charged dopant in GaAs. In 5, a longer line changed it by 0.016 eV (1%) on average. In 29 random cases, two searches from different seeds, one twice as wide and neither with exchanges of atoms, gave main values within 0.05 eV in 25. For a vacancy and an interstitial in SiC they differed by 0.6 and 0.7 eV (19 and 66%). In 6 cases the energy at some charge differed by over 0.1 eV, so the other charges and the levels are less sure. On 67 bindings in 14 semiconductors, r²SCAN in VASP differed by 0.024 eV (2%) on average, and at most by 0.18 eV (43%), for Cu in InP. That leaves out five in which VASP ended in another spin state, and those in which it gave no value. In 58 tests of r²SCAN, PBEsol and RPBE on small cells, these settings gave forces within 0.5% of those at 600 eV with the default cores.", "charge": {"at_the_core": 1, "in_the_perfect_crystal": 1}, "binding_energy_eV": {"r²SCAN": 1.35, "HSE06": 1.39, "dielectric-dependent r²SCAN hybrid": 1.4}, "agreement": "All find attraction. They span 0.05 eV, or 4% of their mean size.", "by_charge": {"+3": {"r²SCAN at the core": "leaves holes in a band", "r²SCAN in the perfect crystal": "not calculated"}, "+1": {"r²SCAN at the core": "2 Ga at 1.78–1.79 Å, 0.0 μB", "r²SCAN in the perfect crystal": "1 As + 1 Ga at 1.54–1.85 Å, 0.0 μB", "binding_eV": {"r²SCAN": 1.35, "HSE06": 1.39}}, "0": {"r²SCAN at the core": "2 Ga at 1.72–1.78 Å, 1.0 μB", "r²SCAN in the perfect crystal": "1 Ga + 1 As at 1.66–1.72 Å, 1.0 μB, and metastable, as freeing carriers to a band gains 0.14 eV"}, "−1": {"r²SCAN at the core": "1 As at 1.52 Å, 0.0 μB", "r²SCAN in the perfect crystal": "1 Ga at 1.65 Å, 0.0 μB", "binding_eV": {"r²SCAN": 1.56, "HSE06": 1.55}}, "−2": {"r²SCAN at the core": "changes the other dislocation's bonds, probably by passing carriers to it", "r²SCAN in the perfect crystal": "not calculated"}, "−3": {"r²SCAN at the core": "changes the other dislocation's bonds, probably by passing carriers to it", "r²SCAN in the perfect crystal": "not calculated"}}, "charge_levels": {"about": "Transitions between the charges that count, in eV above the perfect crystal's valence edge, so with no shallow, hydrogen-like ones. HSE06 has only the charges that r²SCAN makes stable, or nearly so, in or near its gap, at the core or in the crystal. The core's are given only within the window in which the clean core stays neutral, as judged by the clean array's bands and by opening a bond to trap two carriers. Here it's narrowed by a deeper trap, which separate runs found by relaxing a guest's charged form without the guest.", "r²SCAN": {"crystal's_gap": 0.96, "in_the_perfect_crystal": {"+1/−1": 0.7}, "window": [0.14, 0.79], "at_the_core": {"+1/−1": 0.6}, "binding_eV_with_the_Fermi_level_at_the_window's_ends": [1.35, 1.56]}, "HSE06": {"crystal's_gap": 1.36, "in_the_perfect_crystal": {"+1/−1": 0.92}, "window": [0.17, 1.1], "at_the_core": {"+1/−1": 0.84}, "binding_eV_with_the_Fermi_level_at_the_window's_ends": [1.39, 1.55]}}, "by_place": {"about": "r²SCAN's binding at each unlike place that it relaxed, with the charge +1 there and in the perfect crystal. It leaves out 1 where the defect didn't hold that charge or the other dislocation changed, which may be lower.", "columns": ["x from the core's middle (Å)", "y", "the clean site's volume (% over the crystal's)", "nearest atoms", "binding (eV)"], "rows": [[-0.7, 0.5, 3.7, "2 Ga at 1.78–1.79 Å", 1.35], [0.5, 0.1, 3.5, "1 As at 1.52 Å", 1.01], [0.3, -0.7, 4.9, "1 As at 1.53 Å", 0.72], [-1.9, -3.2, 1.9, "1 As at 1.53 Å", 0.62]]}, "structures_in_r²SCAN": {"about": "Of the main states. Atoms are given in Å from the guest, with z along the line, and at the core y normal to {111}. The crystal's nearest neighbours are 2.45 Å apart. An interstitial's clean site is the six nearest atoms of the clean cell. A Löwdin charge depends on its basis, and suits only a comparison of the two places.", "clean_core": {"period_ang": 8.02, "in_8.02_ang_of_line": {"rings_of_3_4_5_or_7_atoms": {"5": 4, "7": 8}, "atoms_without_their_four_usual_neighbours": {"As bonded to 1 As and 3 Ga": 2, "Ga bonded to 3 As and 1 Ga": 2}}, "shortest_and_longest_bonds_ang": {"Ga–As": [2.39, 2.62], "As–As": [2.59, 2.59], "Ga–Ga": [2.61, 2.61]}, "least_and_greatest_bond_angle_deg": [91, 127]}, "at_the_core": {"ang_from_the_core's_middle": 0.9, "clean_site's_Voronoi_volume_percent_over_the_crystal's": 3.7, "electron's_potential_energy_at_the_clean_site_over_the_far_atoms'_eV": 0.0, "nearest_atoms": "2 Ga at 1.78–1.79 Å", "host_atoms_that_moved_over_0.3_bonds": 0, "Lowdin_charge_e": -0.11, "moment_added_to_the_cell_muB": 0.0, "charge_correction_eV": 0.05, "atoms": ["H 0.00 0.00 0.00", "Ga -0.44 0.24 -1.71", "Ga -0.39 0.32 1.72", "As -0.21 2.70 1.67", "As -2.60 -0.77 -1.67", "As 1.36 -0.96 2.80", "As 1.35 -0.98 -2.80", "As -0.21 2.59 -2.31", "As -2.51 -0.73 2.30", "Ga -3.74 0.11 0.29", "Ga -1.42 3.47 -0.30", "Ga 3.49 -0.02 -1.78", "Ga 1.22 -3.30 1.77", "Ga 2.16 3.29 1.13", "Ga -2.33 -3.20 -1.12", "As 3.34 2.38 -1.01", "As -1.08 -3.99 1.02", "Ga 3.58 0.03 2.46", "Ga 1.21 -3.40 -2.46"]}, "in_the_perfect_crystal": {"nearest_atoms": "1 As + 1 Ga at 1.54–1.85 Å", "host_atoms_that_moved_over_0.3_bonds": 0, "Lowdin_charge_e": -0.03, "moment_added_to_the_cell_muB": 0.0, "charge_correction_eV": 0.06, "atoms": ["H 0.00 0.00 0.00", "As 0.00 1.54 0.00", "Ga 0.00 -1.85 0.00", "Ga -1.21 2.04 2.09", "Ga -1.21 2.04 -2.10", "Ga 2.42 2.04 0.00", "As 1.19 -2.18 2.06", "As -2.38 -2.18 0.00", "As 1.19 -2.18 -2.06", "As 0.01 1.15 4.02", "As -3.48 1.15 2.00", "As 3.48 1.15 2.01", "As -3.48 1.15 -2.01", "As 0.01 1.15 -4.02", "As 3.48 1.15 -2.01", "Ga -0.03 -1.31 4.03", "Ga -3.48 -1.31 2.03", "Ga 3.50 -1.31 1.99", "Ga -0.03 -1.31 -4.03", "Ga -3.48 -1.31 -2.04", "Ga 3.50 -1.31 -1.99"]}}, "run_times": ["r²SCAN relaxation of the host alone in the dipole's cell, with a search for lower electronic states, in our DFT code (576 atoms): 50 s on one H100.", "a search of a defect's sites and shapes, with the learned potential PET-MAD, 2 runs (576 atoms): 313 to 323 s each on 16 vCPUs (Intel Xeon).", "r²SCAN relaxation of the defect in the dipole's cell, with a search for lower electronic states, in our DFT code, 20 runs (577 atoms): 49 to 156 s each on one H100.", "relaxations with a learned potential, and not DFT, 11 runs (577 atoms): 15 to 31 s each on one shared H100.", "r²SCAN relaxation of the host after the guest has left, in the dipole's cell, with a search for lower electronic states, in our DFT code (576 atoms): 54 s on one H100.", "HSE06 single point of the defect in the dipole's cell, with a search for lower electronic states, in our DFT code, 3 runs (577 atoms): 99 to 101 s each on one H100.", "HSE06 single point of the host alone in the dipole's cell, with a search for lower electronic states, in our DFT code (576 atoms): 85 s on one H200.", "r²SCAN relaxation of carriers that the clean core traps, in the dipole's cell, with a search for lower electronic states, in our DFT code, 3 runs (576 atoms): 52 to 392 s each on one H200.", "HSE06 single point of carriers that the clean core traps, in the dipole's cell, with a search for lower electronic states, in our DFT code, 2 runs (576 atoms): 87 to 94 s each on one H200.", "r²SCAN relaxation of carriers that the clean core traps, in the dipole's cell, with a search for lower electronic states, in our DFT code (576 atoms): 57 s on one H100.", "dielectric-dependent r²SCAN hybrid single point of the defect in the dipole's cell, with a search for lower electronic states, in our DFT code (577 atoms): 127 s on one H100.", "dielectric-dependent r²SCAN hybrid single point of the host alone in the dipole's cell, with a search for lower electronic states, in our DFT code (576 atoms): 117 s on one H200.", "r²SCAN relaxation of the host alone in the perfect supercell, with a search for lower electronic states, in our DFT code (576 atoms): 41 s on one H100.", "r²SCAN relaxation of the defect in the perfect supercell, with a search for lower electronic states, in our DFT code, 9 runs (577 atoms): 47 to 97 s each on one H100.", "HSE06 single point of the defect in the perfect supercell, with a search for lower electronic states, in our DFT code, 2 runs (577 atoms): 98 to 100 s each on one H100.", "HSE06 single point of the host alone in the perfect supercell, with a search for lower electronic states, in our DFT code (576 atoms): 87 s on one H200.", "dielectric-dependent r²SCAN hybrid single point of the defect in the perfect supercell, with a search for lower electronic states, in our DFT code (577 atoms): 127 s on one H100.", "dielectric-dependent r²SCAN hybrid single point of the host alone in the perfect supercell, with a search for lower electronic states, in our DFT code (576 atoms): 114 s on one H200."]}